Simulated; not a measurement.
{"formula": "SrSiAs2", "space_group": "I-42d", "property": "infrared spectrum", "method": {"name": "r²SCAN+rVV10, from the harmonic vibrations at Γ and the Born charges, with the response to a field in r²SCAN", "program": "dft", "known_error": "In our tests of r²SCAN on 200 measured infrared and Raman lines of 41 crystals, half of the frequencies were within 1.6% and nine in ten within 7%, soft ones worst, but no intensity was compared with a measurement."}, "notes": ["By symmetry, the optical modes are A1 + 3B1, seen in Raman spectra alone; 3B2 + 6E, seen in both Raman and infrared spectra; and 2A2, seen in neither.", "Only a few kinds of bond are examined in naming a mode's motion, so it may also stretch others.", "The lines are at their harmonic, transverse frequencies. Stability away from Γ wasn't calculated. Intensities are areas, averaged over directions and for a mole of the formula as it's written. A relative one has the largest as 100, and is null where symmetry forbids the line. Brackets give the direction of the field that is absorbed. Only the main shares of the kinetic energy are given."], "caution": "The crystal's structure or ground state is in some doubt; see the notes after the results.", "structure": {"cell": {"a": 7.091, "c": 7.968}, "sites": [["Sr", "4a", 0, 0, 0], ["Si", "4b", 0, 0, 0.5], ["As", "8d", 0.3356, 0.25, 0.125]], "relaxed_in": "r²SCAN+rVV10", "starting_structure": "a calculated one from the Alexandria database"}, "values": {"infrared_active_lines": 9, "strongest_line_cm-1": 407, "its_intensity_km_per_mol": 497, "total_intensity_km_per_mol": 1305, "highest_polar_longitudinal_frequency_cm-1": 429, "lines": [{"frequency_cm-1": 68, "symmetry": "B2 (∥ c)", "relative_intensity": 17, "raman_active": true, "kinetic_energy": "Sr 66%, As 28%"}, {"frequency_cm-1": 74, "symmetry": "B1", "relative_intensity": null, "raman_active": true, "kinetic_energy": "Sr 98%"}, {"frequency_cm-1": 77, "symmetry": "E (⊥ c)", "relative_intensity": 2, "raman_active": true, "kinetic_energy": "As 82%, Sr 17%"}, {"frequency_cm-1": 88, "symmetry": "A2", "relative_intensity": null, "raman_active": false, "kinetic_energy": "As 100%"}, {"frequency_cm-1": 113, "symmetry": "E (⊥ c)", "relative_intensity": 2, "raman_active": true, "kinetic_energy": "Sr 53%, As 36%"}, {"frequency_cm-1": 130, "symmetry": "E (⊥ c)", "relative_intensity": 33, "raman_active": true, "kinetic_energy": "Sr 73%, As 26%"}, {"frequency_cm-1": 138, "symmetry": "B2 (∥ c)", "relative_intensity": 9, "raman_active": true, "kinetic_energy": "As 79%, Si 21%"}, {"frequency_cm-1": 172, "symmetry": "E (⊥ c)", "relative_intensity": 24, "raman_active": true, "kinetic_energy": "As 63%, Sr 25%"}, {"frequency_cm-1": 183, "symmetry": "A1", "relative_intensity": null, "raman_active": true, "kinetic_energy": "As 100%"}, {"frequency_cm-1": 203, "symmetry": "B1", "relative_intensity": null, "raman_active": true, "kinetic_energy": "As 87%"}, {"frequency_cm-1": 232, "symmetry": "A2", "relative_intensity": null, "raman_active": false, "kinetic_energy": "As 100%"}, {"frequency_cm-1": 328, "symmetry": "B2 (∥ c)", "relative_intensity": 17, "raman_active": true, "kinetic_energy": "Si 63%, As 37%", "motion": "stretches Si–As"}, {"frequency_cm-1": 338, "symmetry": "B1", "relative_intensity": null, "raman_active": true, "kinetic_energy": "Si 89%", "motion": "stretches Si–As"}, {"frequency_cm-1": 396, "symmetry": "E (⊥ c)", "relative_intensity": 59, "raman_active": true, "kinetic_energy": "Si 78%, As 22%", "motion": "stretches Si–As"}, {"frequency_cm-1": 407, "symmetry": "E (⊥ c)", "relative_intensity": 100, "raman_active": true, "kinetic_energy": "Si 85%", "motion": "stretches Si–As"}]}, "ground_state": {"method": "r²SCAN+rVV10", "program": "dft", "energy_above_hull_meV_per_atom": 26, "magnetic_order": "none"}, "notes_on_the_results": {"notes": ["The Born charges, as means over directions and each element's atoms, are 2.50 for Sr, 2.28 for Si and −2.39 for As. A line's dipole needn't follow from the mean Born charges, since their principal values run from 1.40 to 2.73 for Si and from −2.76 to −1.82 for As.", "The remaining notes are on the crystal's structure and ground state.", "At its size, the gap in r²SCAN+rVV10 is typically 20 to 40% too narrow, by our tests, and can be under half the real one."]}, "run_times": {"this_property": ["r²SCAN+rVV10 finite-difference Γ-point phonons with their ground state (8 atoms, 5×5×5 k-mesh): 36 s on 16 vCPUs (AMD EPYC).", "r²SCAN DFPT permittivity and Born charges with their ground state (8 atoms, 5×5×5 k-mesh, further k-points of its own for the field's response): 21 s on 16 vCPUs (AMD EPYC).", "Together these used 15 vCPU-minutes."]}}